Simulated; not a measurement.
{"formula": "Y2Au2Sn", "space_group": "P4/mbm", "property": "Mössbauer parameters", "of": {"nucleus": "197Au"}, "method": {"name": "r²SCAN", "program": "dft", "known_error": "Those of linear gold(I) were 11 to 38% too small, and those of square-planar gold(III) up to 1.9 mm/s off, most of all where the measured one is near zero."}, "notes": ["Spin–orbit coupling is left out, which can move the gradients at and beside Au and Sn. In our tests it moved some heavy elements' by next to nothing, and Bi's in Bi₂Se₃ by over half.", "The line was fitted to shifts from −1.47 to +2.45 mm/s, so one outside that range may be further off."], "values": {"sites": {"Au": {"isomer_shift_mm_per_s": null, "quadrupole_splitting_mm_per_s": -1.43, "Vzz_1e21_V_per_m2": -13.0, "asymmetry": 0.45, "Vzz_axis": "at right angles to c (towards a neighbouring Au)"}}}, "structure": {"cell": {"a": 7.86, "c": 3.794}, "sites": [["Y", "4g", 0.1703, 0.6703, 0], ["Au", "4h", 0.3727, 0.8727, 0.5], ["Sn", "2b", 0, 0, 0.5]], "relaxed_in": "r²SCAN", "starting_structure": "a calculated one from the Open Quantum Materials Database"}, "ground_state": {"method": "r²SCAN", "program": "dft", "energy_above_hull_meV_per_atom": 40, "magnetic_order": "none"}, "notes_on_the_results": {"notes": ["The parameters are for atoms at rest. Velocities are for the γ ray of 77.3 keV. The splitting has the sign of eQVzz, for the ground level's tabulated quadrupole moment Q of +547 mb (Stone, IAEA, INDC(NDS)-0833, 2021).", "At Au the isomer shift comes out as +6.02 mm/s.", "By Löwdin's projections in the DFT code, Au's d orbitals hold 9.58 electrons, and dxy + dx²−y² − (dxz + dyz)/2 − dz² is +0.02, with z along the axis of Vzz. These counts move charge from anions to cations, so they compare only between sites with like neighbours, and to about 0.03 electron. A positive imbalance makes Vzz more positive, but uneven p orbitals, which aren't counted, often outweigh it.", "The isomer shift is against a source in Pt, from the density at the nucleus by a straight line that is fitted to the measured shifts of 12 sites. It misses those by nearly a fifth of their range, so the shift isn't given as a value."]}, "run_times": {"this_property": ["r²SCAN single point with electric field gradients (10 atoms, 1,782 k-points): 41 s on 4 vCPUs (Intel Xeon).", "r²SCAN single point with electric field gradients on a coarser k-mesh as a check (10 atoms, 792 k-points): 68 s on 4 vCPUs (Intel Xeon).", "r²SCAN single point (10 atoms, 400 k-points): 58 s on 4 vCPUs (Intel Xeon).", "Together these used 11 vCPU-minutes."]}}